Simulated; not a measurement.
{"formula": "CaBiCuSe3", "space_group": "P2_1/m", "property": "refractive index and optical absorption", "method": {"name": "r²SCAN with spin–orbit coupling, by independent particles, with the shift that would give HSE06's gap without the coupling, and without excitons, local fields or phonons", "program": "dft", "known_error": "In our tests it missed 15 measured gaps of compounds of Tl, Pb or Bi by 0.4 eV on average, mostly too low, and eight refractive indices were 4% too high."}, "notes": ["Each transition is smeared by 0.1 eV, which limits how well an onset is placed.", "The remaining notes are on the crystal's structure and ground state.", "The ground state's two gaps alone don't show whether spin–orbit coupling has inverted the bands.", "r²SCAN+rVV10 puts Cu's and Ag's filled d levels too high, so such a compound's gap is typically 0.6 to 1.1 eV too narrow, and can close.", "With spin–orbit coupling a gap in r²SCAN+rVV10 is usually too narrow, unless the bands are inverted, so it needn't be nearer the real one than the gap without."], "caution": "Some of these results are doubtful; see the notes after them.", "values": {"refractive_index_at_long_wavelengths": 3.22, "electronic_permittivity": 10.4, "refractive_index_at_589_nm": 3.94, "refractive_index_at_589_nm_by_polarisation": {"nearly perpendicular to the bc plane": 3.81, "along b": 3.83, "at 5° from c": 4.18}, "birefringence_at_long_wavelengths": 0.148, "birefringence_at_589_nm": 0.372, "abbe_number": null, "onset_of_direct_absorption_at_1_per_μm_eV": 1.38, "onset_above_band_gap_eV": 0.39, "onset_of_direct_absorption_at_10_per_μm_eV": 2.03, "direct_absorption_at_589_nm_per_μm": 13, "efficiency_of_an_ideal_solar_cell_0.5_μm_thick_by_direct_absorption_percent": 23.5}, "structure": {"cell": {"a": 8.472, "b": 4.018, "c": 8.852, "beta": 101.45}, "sites": [["Ca", "2e", 0.1722, 0.25, 0.2413], ["Bi", "2e", 0.6664, 0.25, 0.1666], ["Cu", "2e", 0.0737, 0.25, 0.5738], ["Se", "2e", 0.0946, 0.25, 0.8675], ["Se", "2e", 0.585, 0.25, 0.8296], ["Se", "2e", 0.7773, 0.25, 0.4981]], "relaxed_in": "r²SCAN+rVV10", "starting_structure": "a calculated one from the Alexandria database"}, "ground_state": {"method": "r²SCAN+rVV10", "program": "dft", "energy_above_hull_meV_per_atom": 60, "magnetic_order": "none"}, "notes_on_the_results": {"notes": ["Every transition is moved up by 0.55 eV, which without the coupling would make the least direct gap 1.71 eV, as in HSE06. The coupling narrows r²SCAN's least direct gap by 0.71 eV, to 0.45 eV, which the shift makes 1.00 eV. It narrows r²SCAN's band gap by 0.71 eV, and the same change turns the 1.70 eV in HSE06 into 0.99 eV.", "Direct absorption that is under 1 per μm, but can still matter in a thick piece, begins at the least direct gap of 1.00 eV.", "Some polarisation reaches 1 per μm at 1.35 eV, and at 1.47 eV all of them do, a spread of 0.12 eV. The first polarisation lies at 26° from c and the last at 17° from a, 87° apart.", "Up to 8 eV, the mean ε₂, smoothed by 0.1 eV, has peaks of 8.5 at 2.5 eV and 14 at 4.4 eV.", "Light of 589 nm lies above the direct gap, so the index there is the real part of a complex one, which we haven't tested and which can change fast with the wavelength. The mean index doesn't rise from 656 nm to 486, where it is 3.76 and 3.64, so it has no Abbe number.", "Sunlight (AM1.5G) offers 48.8 mA/cm² above the band gap of 0.99 eV, of which a film 500 nm thick on a mirror, with no reflection at its front, absorbs 36.8. With only the radiative loss of a perfect absorber with that gap, a film's efficiency would be 23.5%. That is as uncertain as the absorption near the edge.", "Without the coupling, by the same functional and shift, absorption would reach 1 per μm at 2.21 eV, which is 0.51 eV above its band gap of 1.70 eV; the spread between polarisations would be 0.12 eV; at 589 nm the absorption would be 0.30 per μm and the index 3.53; a film's efficiency would be 15.7%.", "The shift exceeds the unshifted direct gap with the coupling, so the strength of the absorption near the edge is uncertain."]}, "run_times": {"this_property": ["r²SCAN single point, 2 runs (12 atoms): 10 s (36 k-points) and 20 s (144 k-points) on 4 vCPUs (AMD EPYC).", "r²SCAN single point with band energies (12 atoms, 36 k-points, bands at 93 k-points): 13 s on 16 vCPUs (AMD EPYC).", "r²SCAN single point with band energies, 2 runs (12 atoms, 36 k-points): 15 s (bands at 11 k-points) and 28 s (bands at 44 k-points) on 4 vCPUs (AMD EPYC).", "HSE06 single point with band energies (12 atoms, 48 k-points, bands at 5 k-points): 38 s on 16 vCPUs (AMD EPYC).", "r²SCAN+SOC single point with band energies (12 atoms, 36 k-points, with a search for the band edges over many further k-points): 16 s on 16 vCPUs (AMD EPYC).", "r²SCAN+SOC ground state and band symmetries (12 atoms, 96 k-points): 2.4 min on 16 vCPUs (AMD EPYC).", "r²SCAN+SOC single point with independent-particle optics (12 atoms, 120 k-points, 960-point k-mesh for the optics, 314 bands): 8.9 min on 16 vCPUs (AMD EPYC).", "r²SCAN single point with independent-particle optics (12 atoms, 120 k-points, 960-point k-mesh for the optics, 157 bands): 77 s on 16 vCPUs (AMD EPYC).", "r²SCAN single point with independent-particle optics (12 atoms, 72 k-points, 157 bands, k·p interpolation between the k-points): 85 s on 4 vCPUs (AMD EPYC).", "Together these used 3.8 vCPU-hours."]}}